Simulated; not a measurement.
{"formula": "NiO", "space_group": "Fm-3m", "property": "the gap and the moments in a hybrid functional", "method": {"name": "a hybrid functional, starting from the crystal as relaxed in r²SCAN+U (U = 2.4 eV on Ni)", "program": "dft", "settings": {"hybrid": "PBE0"}, "run_in": "PBE0", "as_run": ["The DFT code calculated the crystal as relaxed in r²SCAN+U, with no atom moved and in its magnetic order, in PBE0, which has 25% exact exchange at every range, with the rest of exchange and correlation from PBE."], "in_general": "Bands and any moments are made self-consistent in the hybrid from the ground state's magnetic order, with atoms held and without spin–orbit coupling. The less a crystal screens, the more exact exchange it needs. In our tests against 125 nonmagnetic solids' measured gaps, HSE06 was mostly nearer where PBE0 gave under 5 eV, which averaged 0.5 too wide. PBE0 was nearer above. Beyond 6.5 eV both fell short. The DFT code gives the levels and the moments, and our own scripts find the band edges among them."}, "notes": ["The DFT code calculated the crystal as relaxed in r²SCAN+U, with no atom moved and in its magnetic order, in PBE0, which has 25% exact exchange at every range, with the rest of exchange and correlation from PBE."], "structure": {"cell": {"a": 4.183}, "sites": [["Ni", "4a", 0, 0, 0], ["O", "4b", 0.5, 0.5, 0.5]], "relaxed_in": "r²SCAN+U (U = 2.4 eV on Ni)", "starting_structure": "a measured one from the Crystallography Open Database"}, "values": {"band_gap_by_PBE0_in_eV": 5.2}, "notes_on_the_results": {"notes": ["Band gap (PBE0): 5.20 eV, indirect. The least direct gap is 5.76 eV. That is in the zone of the magnetic cell, which is twice as large as the crystal's primitive cell and folds its bands. r²SCAN+U's own gap is 3.44 eV, and its least direct gap is 3.86 eV.", "Moments in PBE0: Ni 1.68 (1.66 before) μB, with a net moment of 0.00 μB per formula unit."]}, "run_times": {"this_calculation": ["PBE0 single point with band energies (4 atoms, 196 k-points, bands at 6 k-points, spin-polarised): 19 s on 16 vCPUs (AMD EPYC)."]}}